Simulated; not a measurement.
{"formula": "Y8Ge3PTe4", "space_group": "R-3m", "property": "relaxed structure and formation energy", "method": {"name": "r²SCAN+rVV10", "program": "dft"}, "notes": ["A learned potential took the relaxation's first steps, and DFT finished it. No distortion of lower symmetry was looked for, except any that an order of spins or orbitals brings, so the crystal may be unstable against one.", "The values with spin–orbit coupling rest on a further run, with no atom moved. All the others leave it out.", "The hull is built from a list of measured and predicted phases of these elements, in the same method. Most of those were relaxed by a learned potential and then loosely by DFT, which in a few left the potential's cell as it was.", "In our tests the cohesive energies of 22 transition metals missed by 0.4 eV per atom on average, and a compound carries its elements' errors in proportion.", "The states at the Fermi level are averaged over about 0.1 eV.", "A label such as Y1 counts that element's sites, in the structure's order.", "Our list of phases has no other structure of this formula, so none was compared."], "structure": {"cell": {"a": 8.41, "c": 21.139}, "sites": [["Y", "6c", 0, 0, 0.24], ["Y", "18h", 0.1665, 0.8335, 0.5723], ["Ge", "9d", 0.5, 0, 0.5], ["P", "3b", 0, 0, 0.5], ["Te", "3a", 0, 0, 0], ["Te", "9e", 0.5, 0, 0]], "relaxed_in": "r²SCAN+rVV10", "before_relaxation": {"source": "a calculated one from the Alexandria database", "space_group": "R-3m", "cell": {"a": 8.44, "c": 21.269}, "sites": [["Y", "6c", 0, 0, 0.2403], ["Y", "18h", 0.166, 0.834, 0.5723], ["Ge", "9d", 0.5, 0, 0.5], ["P", "3b", 0, 0, 0.5], ["Te", "3a", 0, 0, 0], ["Te", "9e", 0.5, 0, 0]]}}, "values": {"formation_energy_eV_per_atom": -1.539, "energy_above_hull_meV_per_atom": 0, "cohesive_energy_eV_per_atom": 5.32, "band_gap_eV": 0.0, "states_at_fermi_level_per_eV_per_atom": 0.17, "unenhanced_sommerfeld_coefficient_mJ_per_K2_per_mol_of_atoms": 0.4, "density_g_per_cm3": 5.66, "volume_Å3_per_atom": 26.98, "magnetic_order": "none", "formation_energy_with_spin_orbit_eV_per_atom": -1.535, "band_gap_with_spin_orbit_eV": 0.0, "states_at_fermi_level_with_spin_orbit_per_eV_per_atom": 0.17, "dimensions_of_bonding": 3, "is_polar": false, "nearest_neighbours_Å": {"Y–Ge": 2.87, "Y–P": 2.87, "Y–Te": 3.13}, "neighbours": {"Y1": "3 Ge at 2.88 Å and 3 Te at 3.13 Å", "Y2": "1 P at 2.87 Å, 2 Ge at 2.87 Å and 3 Te at 3.14 Å [YPTe₃, all to one side, with angles of 84, 91 and 173°]", "Ge": "6 Y (4 at 2.87 and 2 at 2.88 Å) [octahedron, angles 86 to 94°]", "P": "6 Y at 2.87 Å [PY₆ octahedron, angles 86 to 94°]", "Te1": "6 Y at 3.14 Å [TeY₆ octahedron, angles 84 to 96°]", "Te2": "6 Y (2 at 3.13 and 4 at 3.14 Å) [TeY₆ octahedron, angles 84 to 96°]"}, "shortest_distances_of_other_pairs_Å": {"Y–Y": 3.9}, "lowest_mixture_of_other_formulas": [{"formula": "Y6Ge2PTe3", "space_group": "C2/m", "share_of_atoms": 0.75, "formation_energy_eV_per_atom": -1.571, "structure_is_from": "Alexandria"}, {"formula": "Y2GeTe", "space_group": "R-3m", "share_of_atoms": 0.25, "formation_energy_eV_per_atom": -1.43, "structure_is_from": "Alexandria"}], "energy_above_that_mixture_meV_per_atom": -3}, "notes_on_the_results": {"notes": ["Through its 3 Te, Y1 shares edges with 3 Y, and corners with 9 Y (Y–Te–Y 84 to 180°). Through its 1 P and 3 Te, Y2 shares edges with 5 Y, and corners with 10 Y (Y–P/Te–Y 84 to 180°). That count leaves out Ge.", "The formation energy is relative to hcp Y (ferromagnetic in r²SCAN+rVV10, unlike the real metal; the moments lower that metal by about 40 meV per Y atom), diamond Ge, black P (measured enthalpies usually start from red P or else from white P, which lies higher) and trigonal Te.", "The relaxed crystal is itself among the listed phases, one from Alexandria.", "No lower state came from starting with parallel spins."], "on_the_method": {"known_error": "On compounds with a large volume per atom in our tests, it missed measured formation enthalpies by 0.06 eV per atom and volumes by 1.7% on average. Its competing phases and elements may have used any of our builds. Put on one zero, their energies agreed within 0.13 meV per atom in nine of ten, but about one magnetic run in fifty ended in another state."}}, "run_times": {"relaxation_and_ground_state": ["The learned potential PET-MAD, first guess at the structure, which DFT may not use (16 atoms): 10 s on 4 vCPUs (AMD EPYC).", "r²SCAN+rVV10 single point, 2 runs (16 atoms): 15 s (108 k-points, light settings) and 21 s (3×3×3 k-mesh, spin-polarised) on 4 vCPUs (AMD EPYC).", "r²SCAN+rVV10 single point, 3 runs (16 atoms): from 10 s (108 k-points, spin-polarised, light settings) to 26 s (8×8×8 k-mesh) on 16 vCPUs (AMD EPYC), summing to 48 s.", "r²SCAN+rVV10 relaxation (16 atoms, 108 k-points, 5 steps): 17 s on 16 vCPUs (AMD EPYC).", "r²SCAN+rVV10 single point with band energies (16 atoms, 5×5×5 k-mesh, bands at 65 k-points): 17 s on 16 vCPUs (AMD EPYC).", "r²SCAN+rVV10 single point with density of states (16 atoms, 50 k-points, 400-point k-mesh for the density of states): 13 s on 16 vCPUs (AMD EPYC).", "r²SCAN+rVV10+SOC single point with density of states (16 atoms, 50 k-points, 400-point k-mesh for the density of states): 33 s on 16 vCPUs (AMD EPYC).", "Together these used 37 vCPU-minutes."]}}